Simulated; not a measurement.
{"formula": "Li2AuGa", "space_group": "F-43m", "property": "optical response and colour of a metal", "method": {"name": "r²SCAN", "program": "dft", "known_error": "In our tests on 21 metals, its reflectance near 633 nm missed the measured one by 4 percentage points in the median, but by 19 to 28 in copper, TiN and AuAl₂, and in an earlier test by 38 in VN."}, "notes": ["The spectrum is that of independent particles, without local fields or spin–orbit coupling. The free electrons' damping isn't calculated, but taken as 0.1 eV. The transitions between bands are smeared by 0.1 eV, and their lifetimes, which would smooth peaks and dips, are left out.", "A reflectance is a flat surface's at normal incidence, and the colour is that of its mirror reflection in daylight. They and ε are means over polarisations. The film is free-standing and has that mean ε, and the sunlight is AM1.5G. The sphere is far smaller than the wavelength, and a value for a range is a mean over photon energy.", "r²SCAN puts the filled d bands of Au too high, so any transitions from them begin too low, in a true metal by some tenths of an eV.", "The lowest plasmon is taken as the first energy at which ε₁ rises through zero with an ε₂ under 2, or under 5 if that zero is sharp. The strongest peak of energy loss can lie far higher."], "structure": {"cell": {"a": 6.172}, "sites": [["Li", "4a", 0, 0, 0], ["Li", "4c", 0.25, 0.25, 0.25], ["Au", "4b", 0.5, 0.5, 0.5], ["Ga", "4d", 0.75, 0.75, 0.75]], "relaxed_in": "r²SCAN", "starting_structure": "a measured one from the Crystallography Open Database"}, "values": {"unscreened_plasma_energy_of_free_electrons_eV": 7.85, "lowest_plasmon_eV": 3.34, "interband_onset_eV": null, "width_of_clear_window_above_plasmon_eV": 0.0, "reflectance_percent": {"450 nm": 76, "550 nm": 88, "633 nm": 90, "650 nm": 90}, "permittivity_at_633_nm": {"ε1": -16, "ε2": 3.8}, "interband_ε2": {"0.5 eV": 13, "0.75 eV": 26, "1 eV": 34, "1.25 eV": 14, "1.5 eV": 7.0, "2 eV": 2.8, "3 eV": 1.4, "5 eV": 9.8}, "plasmonic_quality_−ε1/ε2_at_633_nm": 4.2, "colour_CIELAB": {"L*": 95, "a*": -3, "b*": 9, "C*": 9}, "sunlight_absorbed_by_an_opaque_piece_percent": 15, "daylight_through_a_10_nm_film_percent": 55, "absorption_of_a_small_sphere_in_water_um2_per_um3": {"400 to 700 nm": 57, "700 to 1350 nm": 1.5}, "mean_interband_ε2_from_800_to_2500_nm": 20}, "ground_state": {"method": "r²SCAN", "program": "dft", "energy_above_hull_meV_per_atom": 0, "magnetic_order": "none"}, "notes_on_the_results": {"notes": ["With the transitions between bands, the lowest plasmon lies at 3.34 eV, where the mean ε₁ rises through zero and ε₂, with the free electrons' part, is 1.9.", "Up to 8 eV, the mean ε₂ of the transitions between bands has local peaks of 36 at 0.9 eV and 9.9 at 4.9 eV. It is already over 1 at 0.3 eV, the lowest energy that is looked at, so no onset is given. It is over 1 at the plasmon, so no clear window, in which it would stay under 1, opens there.", "Between 0.5 and 5 eV, a small sphere of it in water absorbs with its most prominent peak at 2.87 eV, where its cross-section for each volume is 187 μm² per μm³ and ε is −3.5 + 1.6i. The sphere's plasmon needs ε₁ near −3.5 and a small ε₂."]}, "run_times": {"this_property": ["r²SCAN single point with independent-particle optics (4 atoms, 1,024 k-points, 19 empty bands): 17 s on 4 vCPUs (AMD EPYC)."]}}